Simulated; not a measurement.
{"formula": "As2O5", "space_group": "P4_12_12", "property": "band gap under pressure", "method": {"name": "r²SCAN, from cells of slightly less and more volume with the shape and atoms relaxed, at 0 K", "program": "dft", "known_error": "In our tests of r²SCAN on nine mostly stiff crystals without moments, the gap's dE/d ln V was on average 1.0 eV from the measured one and its dE/dP 7 meV per GPa, though a soft crystal's error per GPa can be many times that."}, "notes": ["The remaining notes are on the crystal's structure and ground state.", "A measured crystal that otherwise matches it is reported with a distortion to a lower symmetry, which the calculated one lacks.", "The gap in r²SCAN is typically 20 to 30% too narrow, by our tests."], "caution": "Some of these results are doubtful; see the notes after them.", "structure": {"cell": {"a": 8.609, "c": 4.634}, "sites": [["As", "4a", 0.0978, 0.0978, 0], ["As", "4a", 0.7159, 0.7159, 0], ["O", "4a", 0.4444, 0.4444, 0], ["O", "8b", 0.0244, 0.7552, 0.6742], ["O", "8b", 0.1554, 0.264, 0.7692]], "relaxed_in": "r²SCAN", "starting_structure": "a measured one from the Crystallography Open Database"}, "values": {"gap_slope_with_pressure_meV_per_GPa": 82.9, "gap_slope_with_log_volume_eV": -9.11, "least_direct_gap_slope_with_log_volume_eV": -9.11, "hydrostatic_bulk_modulus_GPa": 110}, "measured": ["Measured on As2O5 (P212121): bulk modulus 78.1 GPa."], "ground_state": {"method": "r²SCAN", "program": "dft", "energy_above_hull_meV_per_atom": 0, "band_gap_eV": 2.44, "magnetic_order": "none"}, "notes_on_the_results": {"notes": ["With 2% less and more volume (steps of 0.02 in ln V), and the shape and atoms relaxed, the pressure changes by +2.28 and −2.12 GPa, which is a bulk modulus of 110 GPa. Each 1% of volume changes a by 0.38% and c by 0.24%.", "The r²SCAN gap changes by +182 meV when squeezed and by −182 meV when stretched, so dE/d ln V is −9.11 eV and dE/dP is 82.9 meV per GPa.", "The gap stays direct, so the least direct gap has nearly the same slope.", "Its elastic constants didn't settle whether the structure is mechanically stable, and these results are for it with its symmetry kept."]}, "run_times": {"this_property": ["r²SCAN relaxation in a fixed cell, 5 runs (28 atoms, 108 k-points): from 15 s (2 steps) to 33 s (5 steps) on 16 vCPUs (AMD EPYC), summing to 1.9 min.", "r²SCAN single point with band energies, 3 runs (28 atoms, bands at 31 k-points): from 11 s to 14 s (both of those: 24 k-points) on 16 vCPUs (AMD EPYC), summing to 38 s.", "Together these used 41 vCPU-minutes."]}}